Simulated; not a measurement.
{"formula": "SrHf4(PO4)6", "space_group": "R-3", "property": "lattice thermal conductivity", "of": {"temperature_K": 600}, "method": {"name": "the phonons' Boltzmann equation with three-phonon, four-phonon and isotope scattering, and wave-like tunnelling between branches, on forces from r²SCAN", "program": "The DFT code, phono3py 4.13 and FourPhonon 1.3, with our own scripts for the force constants", "known_error": "In our tests near 300 K, some in PBEsol, crystals that were too anharmonic for this method or had imaginary modes came out at 0.3 to 4 times the measured value."}, "notes": ["The crystal is taken as perfectly ordered, and any mixing of its elements on one kind of site, as in a solid solution, would usually lower the conductivity, and greatly if their masses differ widely.", "An element's sites are numbered in the order in which the structure lists them.", "Wavevectors q are in the reciprocal axes of the conventional cell.", "The values leave out spin–orbit coupling.", "The remaining notes are on the crystal's structure and ground state.", "The gap in r²SCAN is typically 20 to 30% too narrow, by our tests."], "caution": "Some of these results are doubtful; see the notes after them.", "values": {"conductivity_W_per_m_K": null}, "structure": {"cell": {"a": 8.682, "c": 23.375}, "sites": [["Sr", "3a", 0, 0, 0], ["Hf", "6c", 0, 0, 0.1493], ["Hf", "6c", 0, 0, 0.355], ["P", "18f", 0.007, 0.2901, 0.748], ["O", "18f", 0.0045, 0.1833, 0.0886], ["O", "18f", 0.0059, 0.8095, 0.1966], ["O", "18f", 0.0584, 0.2193, 0.4024], ["O", "18f", 0.0669, 0.219, 0.6979]], "relaxed_in": "r²SCAN", "starting_structure": "a guess, made by putting other elements into another crystal's structure, and relaxing or resizing it with learned potentials"}, "ground_state": {"method": "r²SCAN", "program": "dft", "energy_above_hull_meV_per_atom": 0, "magnetic_order": "none"}, "notes_on_the_results": {"notes": ["The conductivity isn't settled, since the calculation gives its phonons a mean width of 12.1% of their frequencies, which is too wide for the method, whose limit is 8%. That width may be the method's error, since the crystal has stiff bonds, with phonons up to 1240 cm⁻¹, and where such bonds swing, as in a molecular ion, this method can overstate four-phonon scattering. Without four-phonon scattering, whose calculated rates are unsure once they are so high, the mean width would be 5.4%. The fitted force constants give no imaginary phonon.", "The solution itself came to 0.78 W/(m K), as a mean over directions. That and the figures below may be far off, and count as no values. In our tests, crystals that were too anharmonic mostly came out at 0.4 to 0.9 times their measured conductivities, but CuI at 4 times. The force constants were fitted to the forces in 48 randomly displaced supercells, with Born charges found by perturbation theory with r²SCAN.", "By direction, the solution came to 0.80 W/(m K) in the plane of a and b, and 0.74 along c.", "The heat capacity is 2.46 MJ/(m³ K). In displacements as large as classical thermal motion's, the cubic forces are 17% of the harmonic ones. The strongest bonds set that figure, which says little of a loosely held atom. Over all the modes, most of which carry little heat, the phonons' widths are on average 12.1% of their frequencies, and would be 5.4% without four-phonon scattering. Four-phonon collisions make 46% of the scattering of those that carry the heat.", "Half of the heat is carried by phonons below 78 cm⁻¹, and nine tenths below 382, in a spectrum that reaches 1240 and whose widest gap runs from 656 to 988. Half is carried by free paths of over 0.60 nm, in modes that hold 2.7% of the heat capacity. Half is carried by phonons that are faster than 1.8 km/s, and half by those that live longer than 0.40 ps. These medians follow whichever modes still carry the heat, so more scattering can raise them.", "By frequency, in steps of 100 cm⁻¹ from zero, the shares of the heat are 60, 17, 6, 8, 2, 2 and 1%, with 4% above 700. By branch, counted from the lowest at each wavevector, the first 6 carry 5, 13, 11, 13, 7 and 1%, and the other 99 together 50%.", "These are the 8 modes with the largest shares of the heat on this mesh of 225 wavevectors, each with its number of equivalent wavevectors, its frequency, speed and lifetime, and their joint share: branch 2 at q = (0, 1/5, 1/3), ×6, 28 cm⁻¹, 2.7 km/s, 2.6 ps, 4.4%; branch 4 at q = (1/5, 0, 0), ×6, 42 cm⁻¹, 2.9 km/s, 1.3 ps, 3.1%; branch 5 at q = (0, 1/5, 1/3), ×6, 58 cm⁻¹, 4.4 km/s, 0.47 ps, 2.1%; branch 2 at q = (1/5, 0, 0), ×6, 32 cm⁻¹, 3.7 km/s, 0.49 ps, 1.9%; branch 2 at q = (1/5, 0, 1/3), ×6, 32 cm⁻¹, 2.0 km/s, 2.0 ps, 1.8%; branch 2 at q = (0, 0, 1/3), ×2, 18 cm⁻¹, 3.6 km/s, 1.6 ps, 1.5%; branch 1 at q = (0, 0, 1/3), ×2, 18 cm⁻¹, 3.6 km/s, 1.6 ps, 1.5%; branch 4 at q = (1/5, 1/5, 1/3), ×6, 53 cm⁻¹, 3.3 km/s, 0.81 ps, 1.5%. The modes nearest Γ also stand for the longer waves that the mesh misses, so their shares, and those of the lowest frequencies, depend on the mesh. The four-phonon rates are sampled at random, so the lifetime and share of a mode that is scattered mostly that way can be far off.", "It would be 40% higher without four-phonon scattering, the same with one isotope of each element, and the same by relaxation times. Tunnelling between modes gives 80% of it, or 0.62 W/(m K), which is left out of the shares of the heat above. In grains of 100 nm, whose walls scatter every phonon, it is 0.78 W/(m K), or 100% as much. That includes 0.62 W/(m K) of tunnelling, which was calculated again with the walls' scattering added to the modes' widths. Of the heat in those grains, tunnelling aside, half is carried below 79 cm⁻¹ and nine tenths below 385, and the lowest three branches carry 28%. With tunnelling, the conductivity within such a grain is 0.80 W/(m K) along a, 0.80 along b and 0.74 along c. Tunnelling isn't calculated again for the mean values without four-phonon scattering and with one isotope of each element, but is held at 0.62 W/(m K).", "By the fitted force constants, the lowest optical mode at Γ is 42 cm⁻¹, moving the atoms mostly perpendicular to c, with 68% of its kinetic energy on Sr and 24% on O (14% on O4); and the lowest mode of the waves that double the cell, at q = (0, 1/2, 1), is 21 cm⁻¹, moving the atoms mostly perpendicular to c, with 55% of its kinetic energy on Sr, 28% on O (12% on O4) and 16% on Hf (12% on Hf1). Under 40 cm⁻¹ the fit can be off by tens of cm⁻¹, and can hide a weak instability. A mode can be low because its atoms are heavy, so these shares needn't show which atom is held most loosely.", "At 600 K its phonons are strongly damped. Heat then also shifts their frequencies, which is left out, and can change the value by a third or more. The widths and the four-phonon share may be too high, and the conductivity too low, since the crystal has stiff bonds, with phonons up to 1240 cm⁻¹, and where such bonds swing, as in a molecular ion, this method can overstate four-phonon scattering.", "A separate calculation of its harmonic spectrum, by frozen waves, found no imaginary mode at its own wavevectors."]}, "run_times": {"this_property": ["Drawing of randomly displaced supercells: 4 s on 4 vCPUs (AMD EPYC).", "r²SCAN single point, 52 runs: from 10 s (105 atoms, 2 k-points) to 51 s (140 atoms, 2×2×2 k-mesh) on 16 vCPUs (AMD EPYC), summing to 22 min.", "r²SCAN DFPT permittivity and Born charges with their ground state (35 atoms, 25 k-points, further k-points of its own for the field's response): 36 s on 16 vCPUs (AMD EPYC).", "phono3py and FourPhonon, phonon Boltzmann transport with three-phonon scattering and randomly sampled four-phonon processes, after a fit of force constants to given forces (35 atoms, 225 three-phonon q-points): 10 min on 16 vCPUs (AMD EPYC).", "Together these used 8.7 vCPU-hours."]}}